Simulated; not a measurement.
{"formula": "CsPdS", "space_group": "C2/m", "property": "electric field gradients and quadrupole couplings", "method": {"name": "r²SCAN+rVV10", "program": "dft", "known_error": "In our tests on 74 crystals, 83 quadrupole couplings of various elements lay typically 10% from the measured ones, and within 25% four times in five, though small ones can be far off."}, "notes": ["The gradients are for atoms at rest. Vzz is the tensor's principal value of largest size. A coupling is the size of eQVzz/h, for the isotope's tabulated quadrupole moment Q (Stone, IAEA, INDC(NDS)-0833, 2021)."], "caution": "Some of these results are doubtful; see the notes after them.", "values": {"sites": {"Cs": {"Vzz_1e21_V_per_m2": -5.25, "asymmetry": 0.71, "isotope": "133Cs", "quadrupole_coupling_size_MHz": 0.435, "highest_NQR_line_MHz": 0.088}, "Pd": {"Vzz_1e21_V_per_m2": null}, "S": {"Vzz_1e21_V_per_m2": -12.5, "asymmetry": 0.11, "Vzz_axis": "at 86° to its shortest bond (to Pd)", "isotope": "33S", "quadrupole_coupling_size_MHz": 21.0, "highest_NQR_line_MHz": 10.5}}}, "structure": {"cell": {"a": 12.954, "b": 4.254, "c": 6.56, "beta": 106.45}, "sites": [["Cs", "4i", 0.0972, 0, 0.3068], ["Pd", "4i", 0.2035, 0, 0.8874], ["S", "4i", 0.361, 0, 0.2153]], "relaxed_in": "r²SCAN+rVV10", "starting_structure": "a calculated one from the Alexandria database"}, "ground_state": {"method": "r²SCAN+rVV10", "program": "dft", "energy_above_hull_meV_per_atom": 58, "magnetic_order": "none"}, "notes_on_the_results": {"notes": ["In 10²¹ V/m², Vzz comes out as −6.24 (asymmetry 0.90) at Pd. That isn't given as a value, since it's what is left of large parts that cancel, on which our codes have disagreed.", "By Löwdin's projections, S's p orbital along the axis of Vzz holds 1.73 electrons, and the two across it 1.44 each on average. These counts move charge from anions to cations, so they compare only between sites with like neighbours, and to about 0.03 electron. In our tests such counts followed large changes of a gradient, but not always those of about 10%.", "At Cs, a coarser mesh of k-points may change the gradient by up to a quarter, or by 0.04 × 10²¹ V/m² where it is small.", "Where the asymmetry is near 1, Vzz's sign and axis say little.", "The remaining notes are on the crystal's structure and ground state.", "The crystal's relaxation began in space group P-1 with 6 atoms in the primitive cell, and ended within 0.03 Å of the higher symmetry of space group C2/m."]}, "run_times": {"this_property": ["r²SCAN+rVV10 single point with electric field gradients, 2 runs (6 atoms): 29 s (1,152 k-points) and 55 s (2,464 k-points) on 16 vCPUs (Intel Xeon).", "r²SCAN+rVV10 single point (6 atoms, 560 k-points): 18 s on 16 vCPUs (Intel Xeon).", "Together these used 27 vCPU-minutes."]}}